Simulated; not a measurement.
{"subject": "A step of wet etching: the Ge–Ge bond of GeHF₂–GeH₃, attacked in water by HF, with 3 further water molecules", "context": "The cluster is a free molecule that stands for one site of germanium, with no lattice to hold it. The etchant is met in dilute HF. Clusters and etchants are crossed systematically, so this needn't be a workable etch, and one step's rate isn't a film's etch rate.", "cluster_smiles": "[F][GeH:1]([F])[GeH3:2]", "etchant_smiles": "[FH:3]", "numbered_atoms": "1 is the centre, 2 leaves it, and 3 or an atom like it attacks. Protons on N, O, S and halogens are free to move, so the names are of the starting forms.", "total_charge": 0, "method": {"search": "A learned potential (OrbMol-v2), with a correction for the solvent that we fitted to DFT, searched at random for the complexes, intermediates and saddles, with protons passing directly or by way of the other molecules. It kept only paths on which the named etchant breaks the named bond, though a water may bind the centre too, and which leave the cluster's other bonds whole. So an attack by another of the molecules, on another bond or on a capping group may be faster. Most of that search ran on a quicker network that we taught to copy the potential, which then refined the lowest. All structures are closed shells, so no path by way of radicals, or of the solid's own electrons and holes, was searched.", "structures_and_vibrations": "B3LYP-D4 in PySCF, in a C-PCM continuum of water with SMD's radii (but at least 2 Å for metals), then converged the lowest candidates, followed each saddle downhill to both its ends by relaxations in short steps, and gave the vibrations, by differences of its forces. Its basis is def2-SVP on H to F, and def2-TZVP on heavier atoms without the main groups' f functions, with diffuse functions on N, chalcogens and halogens. Every structure, vibration and energy here is from DFT or beyond. ", "energies": "Final energies are single points by PySCF, in the def2-TZVPD basis with density fitting, in SMD's continuum of water at 25 °C, with SMD18's radii for Br and I and at least 2 Å for each metal. Elements past Kr have def2's scalar-relativistic core potentials, and there is no other relativity, no spin–orbit coupling and no counterpoise correction. The second continuum is C-PCM, with 1.2 times the van der Waals radii (1.32 Å for H, and at least 2.4 Å for metals) and no surface tensions. The values in a vacuum are on the same structures. There most ions with two or more negative charges don't bind their last electrons, which only the basis holds in. CCSD(T) is a composite estimate of its basis limit in a vacuum, with ωB97M-V's solvation energy added: Hartree–Fock in quadruple zeta, MP2's correlation extrapolated from triple and quadruple zeta (both by PySCF), and Psi4's DLPNO-CCSD(T) less its local MP2 in triple zeta, with its normal cut-offs, but for a tight one on pairs and looser ones on triples. The bases are jun-cc-pV(n+d)Z for H, B to F and Al to Cl, cc-pwCVnZ for the d block, and aug-cc-pwCVnZ less its highest diffuse shell for the heavier p block, with core potentials from Cu on. The d block's outer cores and the heavier p block's d shells are correlated, and other cores are frozen. On 14 small reactions of ours, the local approximation was 0.014 eV (0.6% of their mean size) from canonical CCSD(T) on average, and at most 0.04 eV (3%), and bound every complex a little too weakly.", "charges_and_bond_orders": "Charges, Wiberg's bond orders (both in intrinsic atomic orbitals) and frontier levels are ωB97M-V's in SMD. Atoms are numbered by their lines in that point's own structure, and angles are in degrees.", "free_energies": "A free energy adds to each method's energy the zero-point and thermal terms of a rigid rotor and harmonic oscillator, with Grimme's free-rotor entropy for soft modes, at 1 mol/L. Each state is the lowest arrangement that was found for it, with no symmetry number or entropy of conformers, so values are for one bond. Changes of conformer and of hydrogen bonds, the moves of protons away from an intermediate's centre or within the reactants' and products' complexes, and a metal's uptake of water are all taken to be fast.", "barriers_and_rates": "The barrier is the largest rise in free energy along the path, from the separate reactants, their complex, or any intermediate that is reached before that rise's top. B3LYP-D4, with estimated thermal terms, judges which minima off the path are so reached. But where such a minimum seemed deep enough to raise the barrier, and its way in lay within about 30 kJ/mol of that top, ωB97M-V at 25 °C settles it for all methods. Every method's barrier is along the path that is lowest by ωB97M-V, which needn't be its own lowest. Rates are Eyring's, with no tunnelling or recrossing. The continuum is that of pure water at 25 °C at every temperature, which is a rough stand-in for a hot or concentrated bath, and its own entropy is counted in the energy. Bringing molecules together costs a gas's entropy here, so a barrier from the separate reactants probably grows too fast with temperature, by roughly 15 kJ/mol in 100 K, and these rates give no reliable activation energy."}, "known_errors": "These calculations missed their check against measurements, in every method. On 31 measured rates of molecules in water, ωB97M-V's barriers are 13 kJ/mol (17%) off on average, which is over a hundredfold in rate. It orders 49 of 53 clearly different pairs of molecules' rates rightly, but its differences are about as far off as the measured ones are large. Against 19 etch rates of Si, Ge and their compounds, each taken as one site's barrier, it's 27 kJ/mol (30%) off, and orders only 16 of 21 clear pairs rightly, so it doesn't predict selectivities. Its 22 activation energies are 30 kJ/mol (51%) too low on average. No molecule tested an oxidation, fluoride's attack on Si, or any bond of Si or Ge but Si–O, and nothing tested HfO₂, ZrO₂, a low-k film or any III–V compound but AlN. For bonds of Ge, ωB97M-V rightly makes SiGe slower than Si in TMAH, but with a barrier 40 kJ/mol (46%) too high. That of Ge in H₂O₂ is 57 (83%) too high, which wrongly makes it slower than Si there, though it really etches far faster. In our own tests, three new searches in place of the one, with an earlier and less thorough way of following them up, moved 102 barriers by 4 kJ/mol (6%) on average, 13 of them by over 10, and by at most 26. Converging and vibrating the structures again in a triple-zeta basis on every atom moved 21 smaller cases' barriers by 1.2 kJ/mol (1.4%) on average, and by at most 4. The forces leave out the grid's response. Adding it, on a finer grid, moved 34 structures' free energies by 0.3 kJ/mol on average (0.4% of a typical barrier), and by at most 3.", "separate_reactants": {"about": "The zero of every level is the cluster alone at 1 mol/L, and the etchant together with its waters at 1 mol/L, each in the continuum.", "cluster": {"centre": "Ge2", "centre's_charge": 1.17, "centre's_neighbours": [{"atoms": "Ge2–Ge4", "group": "GeH₃, which leaves", "length_ang": 2.443, "bond_order": 0.94, "charge": 0.31}, {"atoms": "Ge2–F1", "group": "F", "length_ang": 1.795, "bond_order": 0.61, "charge": -0.6, "hydrogen_bonds_accepted": 0, "angle_from_the_leaving_atom": 109}, {"atoms": "Ge2–F3", "group": "F", "length_ang": 1.794, "bond_order": 0.61, "charge": -0.6, "hydrogen_bonds_accepted": 0, "angle_from_the_leaving_atom": 109}, {"atoms": "Ge2–H5", "group": "H", "length_ang": 1.536, "bond_order": 0.91, "charge": -0.09, "angle_from_the_leaving_atom": 128}], "highest_filled_eV": -10.334, "lowest_empty_eV": 1.119}, "etchant_with_its_waters": {"molecules": "HF + 3 H₂O", "highest_filled_eV": -11.694}}, "mechanism": "associative: the centre takes a new group, and the bond breaks afterwards", "lowest_path_found": [{"point": "the reactants' complex", "molecules": "Ge₂H₄F₂ + HF + 3 H₂O", "free_energy_at_25_C_kJ_per_mol": {"ωB97M-V": 29.8, "PBE0-D3(BJ)": 28.3, "r²SCAN-D4": 26.9, "LC-ωPBE-D3(BJ)": 32.4, "ωB97M-V in C-PCM": 37.2}, "energy_without_thermal_terms_by_ωB97M-V_kJ_per_mol": -23.5, "centre": "Ge2", "centre's_charge": 1.15, "centre's_neighbours": [{"atoms": "Ge2–Ge4", "group": "GeH₃, which leaves", "length_ang": 2.446, "bond_order": 0.93, "charge": 0.32}, {"atoms": "Ge2–F1", "group": "F", "length_ang": 1.803, "bond_order": 0.6, "charge": -0.57, "hydrogen_bonds_accepted": 1, "angle_from_the_leaving_atom": 109}, {"atoms": "Ge2–F3", "group": "F", "length_ang": 1.806, "bond_order": 0.59, "charge": -0.57, "hydrogen_bonds_accepted": 1, "angle_from_the_leaving_atom": 109}, {"atoms": "Ge2–H9", "group": "H", "length_ang": 1.534, "bond_order": 0.92, "charge": -0.07, "angle_from_the_leaving_atom": 129}]}, {"point": "saddle 1", "what": "Between the two ends of its descents, Ge2–F5 forms and H13 moves from F5 to O6.", "unstable_mode_per_cm": "147i", "that_mode_mostly_changes": ["O6–H13", "F5–H13", "Ge2–F5"], "free_energy_at_25_C_kJ_per_mol": {"ωB97M-V": 27.1, "PBE0-D3(BJ)": 27.2, "r²SCAN-D4": 20.9, "LC-ωPBE-D3(BJ)": 27.5, "ωB97M-V in C-PCM": 28.6}, "energy_without_thermal_terms_by_ωB97M-V_kJ_per_mol": -22.2, "note": "By ωB97M-V, with the thermal terms, it lies under a neighbouring minimum, and so is no barrier from that side.", "centre": "Ge2", "centre's_charge": 1.13, "centre's_neighbours": [{"atoms": "Ge2–Ge4", "group": "GeH₃, which leaves", "length_ang": 2.438, "bond_order": 0.94, "charge": 0.29}, {"atoms": "Ge2–F1", "group": "F", "length_ang": 1.842, "bond_order": 0.53, "charge": -0.64, "hydrogen_bonds_accepted": 0, "angle_from_the_leaving_atom": 99}, {"atoms": "Ge2–F3", "group": "F", "length_ang": 1.813, "bond_order": 0.57, "charge": -0.57, "hydrogen_bonds_accepted": 1, "angle_from_the_leaving_atom": 113}, {"atoms": "Ge2–F5", "group": "F", "length_ang": 2.307, "bond_order": 0.19, "charge": -0.59, "hydrogen_bonds_accepted": 1, "angle_from_the_leaving_atom": 88}, {"atoms": "Ge2–H9", "group": "H", "length_ang": 1.528, "bond_order": 0.91, "charge": -0.09, "angle_from_the_leaving_atom": 134}], "other_changing_bonds": [{"atoms": "F5–H13", "length_ang": 1.145, "bond_order": 0.4}, {"atoms": "O6–H13", "length_ang": 1.202, "bond_order": 0.42}]}, {"point": "intermediate 1", "what": "an adduct", "molecules": "Ge₂H₄F₃⁻ + H₃O⁺ + 2 H₂O", "free_energy_at_25_C_kJ_per_mol": {"ωB97M-V": 25.0, "PBE0-D3(BJ)": 26.2, "r²SCAN-D4": 18.7, "LC-ωPBE-D3(BJ)": 26.1, "ωB97M-V in C-PCM": 30.2}, "energy_without_thermal_terms_by_ωB97M-V_kJ_per_mol": -30.7, "centre": "Ge2", "centre's_charge": 1.15, "centre's_neighbours": [{"atoms": "Ge2–Ge4", "group": "GeH₃, which leaves", "length_ang": 2.435, "bond_order": 0.94, "charge": 0.26}, {"atoms": "Ge2–F1", "group": "F", "length_ang": 1.883, "bond_order": 0.48, "charge": -0.67, "hydrogen_bonds_accepted": 0, "angle_from_the_leaving_atom": 96}, {"atoms": "Ge2–F3", "group": "F", "length_ang": 2.057, "bond_order": 0.32, "charge": -0.63, "hydrogen_bonds_accepted": 1, "angle_from_the_leaving_atom": 89}, {"atoms": "Ge2–F5", "group": "F", "length_ang": 1.824, "bond_order": 0.56, "charge": -0.58, "hydrogen_bonds_accepted": 1, "angle_from_the_leaving_atom": 114}, {"atoms": "Ge2–H9", "group": "H", "length_ang": 1.532, "bond_order": 0.9, "charge": -0.1, "angle_from_the_leaving_atom": 135}]}, {"point": "saddle 2", "what": "Between the two ends of its descents, Ge2–Ge4 breaks.", "unstable_mode_per_cm": "28i", "that_mode_mostly_changes": ["Ge2–Ge4"], "free_energy_at_25_C_kJ_per_mol": {"ωB97M-V": 161.4, "PBE0-D3(BJ)": 162.0, "r²SCAN-D4": 151.2, "LC-ωPBE-D3(BJ)": 176.5, "ωB97M-V in C-PCM": 167.8}, "energy_without_thermal_terms_by_ωB97M-V_kJ_per_mol": 119.2, "centre": "Ge2", "centre's_charge": 1.68, "centre's_neighbours": [{"atoms": "Ge2–Ge4", "group": "GeH₃, which leaves", "length_ang": 3.56, "bond_order": 0.07, "charge": -0.35}, {"atoms": "Ge2–F1", "group": "F", "length_ang": 1.751, "bond_order": 0.65, "charge": -0.55, "hydrogen_bonds_accepted": 1, "angle_from_the_leaving_atom": 88}, {"atoms": "Ge2–F3", "group": "F", "length_ang": 1.752, "bond_order": 0.66, "charge": -0.56, "hydrogen_bonds_accepted": 0, "angle_from_the_leaving_atom": 170}, {"atoms": "Ge2–F5", "group": "F", "length_ang": 1.754, "bond_order": 0.64, "charge": -0.54, "hydrogen_bonds_accepted": 1, "angle_from_the_leaving_atom": 83}, {"atoms": "Ge2–H9", "group": "H", "length_ang": 1.51, "bond_order": 0.89, "charge": -0.02, "angle_from_the_leaving_atom": 58}], "other_imaginary_modes_counted_as_real_per_cm": ["22i"]}, {"point": "intermediate 2", "what": "an intermediate with the bond broken and a new group on the centre", "molecules": "GeHF₃ + GeH₃⁻ + H₃O⁺ + 2 H₂O", "free_energy_at_25_C_kJ_per_mol": {"ωB97M-V": 158.8, "PBE0-D3(BJ)": 158.3, "r²SCAN-D4": 149.3, "LC-ωPBE-D3(BJ)": 172.0, "ωB97M-V in C-PCM": 168.4}, "energy_without_thermal_terms_by_ωB97M-V_kJ_per_mol": 119.7, "centre": "Ge2", "centre's_charge": 1.71, "centre's_neighbours": [{"atoms": "Ge2–Ge4", "group": "GeH₃, which leaves", "length_ang": 4.059, "bond_order": 0, "charge": -0.32}, {"atoms": "Ge2–F1", "group": "F", "length_ang": 1.753, "bond_order": 0.65, "charge": -0.54, "hydrogen_bonds_accepted": 1, "angle_from_the_leaving_atom": 105}, {"atoms": "Ge2–F3", "group": "F", "length_ang": 1.753, "bond_order": 0.65, "charge": -0.54, "hydrogen_bonds_accepted": 1, "angle_from_the_leaving_atom": 79}, {"atoms": "Ge2–F5", "group": "F", "length_ang": 1.744, "bond_order": 0.68, "charge": -0.55, "hydrogen_bonds_accepted": 0, "angle_from_the_leaving_atom": 152}, {"atoms": "Ge2–H9", "group": "H", "length_ang": 1.509, "bond_order": 0.89, "charge": -0.03, "angle_from_the_leaving_atom": 44}]}, {"point": "saddle 3", "what": "Between the two ends of its descents, H19 moves from O8 to Ge4.", "unstable_mode_per_cm": "494i", "that_mode_mostly_changes": ["Ge4–H19", "O8–H19"], "free_energy_at_25_C_kJ_per_mol": {"ωB97M-V": 153.3, "PBE0-D3(BJ)": 152.0, "r²SCAN-D4": 141.6, "LC-ωPBE-D3(BJ)": 164.3, "ωB97M-V in C-PCM": 161.1}, "energy_without_thermal_terms_by_ωB97M-V_kJ_per_mol": 120.9, "note": "By ωB97M-V, with the thermal terms, it lies under a neighbouring minimum, and so is no barrier from that side.", "centre": "Ge2", "centre's_charge": 1.71, "centre's_neighbours": [{"atoms": "Ge2–Ge4", "group": "GeH₃, which leaves", "length_ang": 4.052, "bond_order": 0, "charge": -0.24}, {"atoms": "Ge2–F1", "group": "F", "length_ang": 1.752, "bond_order": 0.65, "charge": -0.54, "hydrogen_bonds_accepted": 1, "angle_from_the_leaving_atom": 76}, {"atoms": "Ge2–F3", "group": "F", "length_ang": 1.753, "bond_order": 0.65, "charge": -0.55, "hydrogen_bonds_accepted": 1, "angle_from_the_leaving_atom": 105}, {"atoms": "Ge2–F5", "group": "F", "length_ang": 1.744, "bond_order": 0.68, "charge": -0.55, "hydrogen_bonds_accepted": 0, "angle_from_the_leaving_atom": 152}, {"atoms": "Ge2–H9", "group": "H", "length_ang": 1.51, "bond_order": 0.89, "charge": -0.03, "angle_from_the_leaving_atom": 46}], "other_changing_bonds": [{"atoms": "Ge4–H19", "length_ang": 1.974, "bond_order": 0.42}, {"atoms": "O8–H19", "length_ang": 1.142, "bond_order": 0.49}]}, {"point": "the products' complex", "molecules": "GeH₂OF₃⁻ + GeH₄ + H₃O⁺ + H₂O", "free_energy_at_25_C_kJ_per_mol": {"ωB97M-V": 20.7, "PBE0-D3(BJ)": 31.9, "r²SCAN-D4": 12.2, "LC-ωPBE-D3(BJ)": 22.0, "ωB97M-V in C-PCM": 28.9}, "energy_without_thermal_terms_by_ωB97M-V_kJ_per_mol": -31.1, "centre": "Ge2", "centre's_charge": 1.6, "centre's_neighbours": [{"atoms": "Ge2–Ge4", "group": "GeH₄, which leaves", "length_ang": 4.522, "bond_order": 0, "charge": 0.39}, {"atoms": "Ge2–F1", "group": "F", "length_ang": 1.896, "bond_order": 0.45, "charge": -0.62, "hydrogen_bonds_accepted": 1}, {"atoms": "Ge2–F3", "group": "F", "length_ang": 1.784, "bond_order": 0.6, "charge": -0.59, "hydrogen_bonds_accepted": 0}, {"atoms": "Ge2–F5", "group": "F", "length_ang": 1.86, "bond_order": 0.49, "charge": -0.66, "hydrogen_bonds_accepted": 0}, {"atoms": "Ge2–O7", "group": "OH", "length_ang": 1.821, "bond_order": 0.68, "charge": -0.8, "hydrogen_bonds_accepted": 1}, {"atoms": "Ge2–H9", "group": "H", "length_ang": 1.521, "bond_order": 0.87, "charge": -0.11}], "imaginary_modes_counted_as_real_per_cm": ["66i"]}], "barrier": {"at_25_C_kJ_per_mol": {"ωB97M-V": 161.4, "PBE0-D3(BJ)": 162.0, "r²SCAN-D4": 151.2, "LC-ωPBE-D3(BJ)": 176.5, "ωB97M-V in C-PCM": 168.4}, "range_over_the_methods_kJ_per_mol": 25.3, "that_range_as_percent_of_ωB97M-V's_barrier": 16, "by_ωB97M-V_it_runs": "from the separate reactants to saddle 2", "its_parts_by_ωB97M-V_kJ_per_mol": {"energy_in_a_vacuum": 131.0, "the_continuum": -11.8, "zero_point_energy": -3.3, "thermal_enthalpy": 3.4, "minus_T_times_entropy": 42.0}, "the_same_rise_by_the_structures'_B3LYP-D4_kJ_per_mol": 186.6}, "rates": [{"celsius": 25, "barrier_by_ωB97M-V_kJ_per_mol": 161.4, "log10_of_the_rate_per_second_with_1_mol_per_L_of_etchant": {"ωB97M-V": -15.5, "PBE0-D3(BJ)": -15.6, "r²SCAN-D4": -13.7, "LC-ωPBE-D3(BJ)": -18.1, "ωB97M-V in C-PCM": -16.7}, "log10_of_the_dilute_rate_constant_from_the_separate_reactants_by_ωB97M-V_L_per_mol_s": -15.5}, {"celsius": 80, "barrier_by_ωB97M-V_kJ_per_mol": 170.1, "log10_of_the_rate_per_second_with_1_mol_per_L_of_etchant": {"ωB97M-V": -12.3, "PBE0-D3(BJ)": -12.4, "r²SCAN-D4": -10.8, "LC-ωPBE-D3(BJ)": -14.5, "ωB97M-V in C-PCM": -13.3}}], "other_minima": [{"point": "intermediate 3", "what": "an adduct", "molecules": "Ge₂H₆OF₂ + HF + 2 H₂O", "free_energy_at_25_C_kJ_per_mol": {"ωB97M-V": 25.8, "PBE0-D3(BJ)": 29.2, "r²SCAN-D4": 27.7, "LC-ωPBE-D3(BJ)": 28.4, "ωB97M-V in C-PCM": 22.4}, "energy_without_thermal_terms_by_ωB97M-V_kJ_per_mol": -25.4, "centre": "Ge2", "centre's_charge": 1.12, "centre's_neighbours": [{"atoms": "Ge2–Ge4", "group": "GeH₃, which leaves", "length_ang": 2.438, "bond_order": 0.94, "charge": 0.3}, {"atoms": "Ge2–F1", "group": "F", "length_ang": 1.815, "bond_order": 0.57, "charge": -0.57, "hydrogen_bonds_accepted": 1, "angle_from_the_leaving_atom": 114}, {"atoms": "Ge2–F3", "group": "F", "length_ang": 1.837, "bond_order": 0.54, "charge": -0.63, "hydrogen_bonds_accepted": 0, "angle_from_the_leaving_atom": 102}, {"atoms": "Ge2–O7", "group": "OH₂", "length_ang": 2.426, "bond_order": 0.2, "charge": -0.75, "hydrogen_bonds_accepted": 0, "angle_from_the_leaving_atom": 84}, {"atoms": "Ge2–H9", "group": "H", "length_ang": 1.53, "bond_order": 0.91, "charge": -0.09, "angle_from_the_leaving_atom": 133}]}], "net_reaction": {"about": "That bond's reaction with the neutral reagent, between separate molecules in the continuum with no explicit water, each at 1 mol/L but for water, which is pure. Against eight measured equilibria, ωB97M-V's net reactions are 28 kJ/mol (109%) too favourable for the four in which HF replaces a borate's OH, and 6 (47%) off on average for the rest. Against the NBS tables (Wagman et al., J. Phys. Chem. Ref. Data 11, Suppl. 2, 1982), ωB97M-V in SMD hydrates a lone HF 14 kJ/mol (43%) too weakly, and a water 4 kJ/mol (16%) too strongly, which by itself makes the side with HF too high.", "smiles": "F + [F][GeH]([F])[GeH3] >> [F][GeH]([F])[F] + [GeH4]", "free_energy_at_25_C_kJ_per_mol": {"ωB97M-V": -27.1, "PBE0-D3(BJ)": -16.2, "r²SCAN-D4": -31.0, "LC-ωPBE-D3(BJ)": -25.2, "CCSD(T)": -22.1, "ωB97M-V in C-PCM": -27.5}, "energy_without_thermal_terms_by_ωB97M-V_kJ_per_mol": -17.8}, "other_saddles_or_held_points": {"about": "These are the structures' own B3LYP-D4 energies, with no thermal terms, above the reactants' complex. None is on the paths above.", "list": [{"between": ["the reactants' complex", "intermediate 3"], "is_a_saddle": false, "energy_kJ_per_mol": 8.5, "changing_bonds_ang": ["Ge–O 3.46"]}, {"between": ["the reactants' complex", "an adduct"], "is_a_saddle": true, "energy_kJ_per_mol": 70.4, "changing_bonds_ang": ["Ge–F 1.96", "Ge–O 2.33", "F–H 1.54", "O–H 1.21", "O–H 1.21"]}, {"between": ["the products' complex", "intermediate 3"], "is_a_saddle": true, "energy_kJ_per_mol": 172.5, "changing_bonds_ang": ["Ge–Ge 3.24", "Ge–H 2.20"]}, {"between": ["the products' complex", "an adduct"], "is_a_saddle": true, "energy_kJ_per_mol": 175.3, "changing_bonds_ang": ["Ge–Ge 3.25", "Ge–H 2.21", "O–H 1.39", "O–H 1.08", "O–H 1.03"]}]}, "starts_in_the_search": 8125, "doubts": ["Some of these results are doubtful; see the notes after them."], "series": ["Ge–GeH₃, with H or F on the centre, in which what changes is the number of F groups on the centre", "GeHF₂–GeH₃ with each etchant"], "structures_ang": {"the separate cluster": ["F 1.686 1.665 -0.081", "Ge -0.024 1.128 0.013", "F -0.552 1.630 -1.627", "Ge -0.096 -1.309 0.166", "H -0.685 2.150 0.949", "H 0.650 -1.853 -1.060", "H 0.596 -1.698 1.478", "H -1.575 -1.714 0.162"], "the reactants' complex": ["F 1.029 2.254 0.780", "Ge -0.349 2.479 -0.362", "F -1.678 1.890 0.709", "Ge -0.088 0.929 -2.236", "F -1.452 -2.398 0.172", "O -1.253 -0.648 1.808", "O 1.271 -2.192 -0.409", "O 1.418 -0.398 1.701", "H -0.556 3.999 -0.374", "H 1.408 0.609 -2.326", "H -0.934 -0.302 -1.901", "H -0.597 1.661 -3.483", "H -1.409 -1.634 0.868", "H -0.261 -0.539 1.877", "H -1.563 0.207 1.447", "H 0.319 -2.390 -0.296", "H 1.724 -3.032 -0.235", "H 1.476 0.505 1.338", "H 1.496 -1.001 0.923"], "saddle 1": ["F -1.006 -2.182 -2.501", "Ge -0.789 -0.433 -1.967", "F -1.930 -0.633 -0.573", "Ge 1.557 -0.524 -1.310", "F -0.826 1.758 -1.246", "O -0.111 2.385 0.899", "O 0.816 0.384 2.253", "O -1.000 -1.586 1.837", "H -1.552 0.235 -3.110", "H 2.340 -0.966 -2.557", "H 2.033 0.846 -0.818", "H 1.666 -1.587 -0.207", "H -0.487 2.050 -0.192", "H -0.860 2.739 1.406", "H 0.252 1.590 1.426", "H 1.666 0.102 1.879", "H 0.203 -0.386 2.117", "H -1.365 -1.330 0.965", "H -0.609 -2.462 1.697"], "intermediate 1": ["F -3.609 -0.997 0.476", "Ge -1.768 -1.396 0.478", "F 0.240 -1.764 0.728", "Ge -1.256 -0.309 -1.639", "F -1.576 -0.314 1.933", "O 0.146 1.800 1.820", "O 2.446 0.893 -1.593", "O 1.809 0.130 0.799", "H -1.978 -2.847 0.921", "H -0.232 -1.155 -2.414", "H -2.544 -0.143 -2.462", "H -0.652 1.072 -1.328", "H -0.570 1.143 1.956", "H 1.231 0.868 1.211", "H 0.378 2.121 2.706", "H 3.046 0.273 -2.039", "H 1.648 0.910 -2.147", "H 2.056 0.411 -0.149", "H 1.185 -0.696 0.744"], "saddle 2": ["F 0.248 0.818 1.736", "Ge -0.329 -0.789 2.123", "F -1.096 -0.484 3.669", "Ge 1.368 -1.943 -0.785", "F -1.743 -1.004 1.109", "O -2.543 0.671 -1.030", "O 0.971 2.687 -0.291", "O -0.060 0.796 -1.716", "H 0.676 -1.914 2.185", "H 2.629 -2.017 0.180", "H 2.062 -2.581 -2.064", "H 0.669 -3.271 -0.263", "H 0.373 1.562 -1.194", "H -2.496 0.133 -0.218", "H -2.897 1.530 -0.745", "H -1.053 0.777 -1.463", "H 0.947 2.265 0.587", "H 1.911 2.851 -0.469", "H 0.365 -0.088 -1.350"], "intermediate 2": ["F 2.417 -0.357 0.316", "Ge 1.432 -0.886 1.668", "F 0.704 0.617 2.201", "Ge -2.317 -1.259 0.158", "F 2.627 -1.186 2.903", "O 0.107 2.619 0.211", "O -0.754 0.911 -1.547", "O 1.376 -0.341 -2.353", "H 0.480 -2.021 1.381", "H -3.834 -1.677 -0.064", "H -2.408 -1.049 1.732", "H -1.720 -2.733 0.216", "H 0.079 0.438 -1.898", "H -0.554 3.281 0.470", "H 0.280 2.100 1.017", "H -1.312 0.178 -0.992", "H -0.439 1.603 -0.869", "H 1.907 0.152 -2.999", "H 1.930 -0.391 -1.552"], "saddle 3": ["F -1.593 -1.394 1.027", "Ge -0.292 -1.010 2.136", "F -0.453 0.726 2.316", "Ge 1.578 -1.513 -1.423", "F -0.910 -1.603 3.655", "O -2.418 0.599 -0.889", "O 0.983 2.510 0.569", "O 0.063 1.208 -1.524", "H 1.080 -1.499 1.741", "H 2.737 -1.675 -0.355", "H 2.346 -2.090 -2.681", "H 0.760 -2.815 -1.042", "H 0.414 1.745 -0.742", "H -2.935 0.251 -1.633", "H -2.328 -0.149 -0.271", "H -0.900 0.985 -1.312", "H 0.707 3.439 0.617", "H 0.537 2.072 1.315", "H 0.624 0.214 -1.504"], "the products' complex": ["F 0.438 1.845 -1.874", "Ge -0.151 2.163 -0.100", "F 1.471 1.664 0.450", "Ge -0.083 -1.427 2.649", "F -0.687 2.321 1.674", "O 1.387 -0.486 -2.642", "O -1.277 0.745 -0.302", "O -0.448 -1.446 -1.256", "H -0.460 3.615 -0.431", "H -0.168 -2.619 3.619", "H 0.789 -1.820 1.442", "H -1.495 -1.057 2.166", "H -0.811 -0.562 -0.839", "H -0.080 -1.976 -0.525", "H 1.131 0.454 -2.462", "H 1.270 -0.619 -3.596", "H -1.735 0.570 0.539", "H 0.554 -0.224 3.365", "H 0.355 -1.141 -1.877"], "intermediate 3": ["F 1.073 -1.768 -0.561", "Ge -0.726 -1.961 -0.426", "F -0.570 -3.483 0.591", "Ge -1.781 -0.427 1.147", "F 1.629 0.597 2.956", "O 0.567 2.192 -0.915", "O -0.741 -0.039 -1.907", "O 2.130 0.493 0.569", "H -1.210 -2.605 -1.727", "H -3.264 -0.343 0.753", "H -1.108 0.944 1.038", "H -1.622 -1.022 2.554", "H -0.266 0.767 -1.591", "H 1.826 -0.360 0.197", "H -0.034 2.762 -0.408", "H 1.006 2.783 -1.549", "H 1.612 1.172 0.073", "H -0.340 -0.255 -2.763", "H 1.819 0.553 1.970"]}, "notes_on_the_results": {"doubts": ["For saddle 2: the surface is so flat that the vibrations don't confirm it as a saddle."]}, "run_times": ["search by a learned potential (OrbMol-v2) plus a model of solvation, 2 runs (11 to 19 atoms): 238 to 1,129 s each on 16 vCPUs (AMD EPYC).", "convergence of saddles, with the descents to their ends, by B3LYP-D4 in C-PCM water, in PySCF, 8 runs (19 atoms): 286 to 1,205 s each on 8 vCPUs (AMD EPYC, Intel Xeon).", "relaxation of the lowest candidates by B3LYP-D4 in C-PCM water, in PySCF, 5 runs (19 atoms): 268 to 544 s each on 8 vCPUs (AMD EPYC).", "vibrations by B3LYP-D4 in C-PCM water, in PySCF, 8 runs (19 atoms): 252 to 480 s each on 16 vCPUs (AMD EPYC, Intel Xeon).", "def2-TZVPD single points in PySCF, in four functionals in SMD water, and in ωB97M-V also in C-PCM and a vacuum, 15 runs (2 to 19 atoms): 11 to 538 s each on 4 vCPUs (AMD EPYC, Intel Xeon).", "search by a learned potential (OrbMol-v2) plus a model of solvation, 4 runs (2 to 8 atoms): 11 to 19 s each on 4 vCPUs (AMD EPYC).", "relaxation of the lowest candidates by B3LYP-D4 in C-PCM water, in PySCF, 5 runs (2 to 11 atoms): 12 to 117 s each on 4 vCPUs (AMD EPYC, Intel Xeon).", "vibrations by B3LYP-D4 in C-PCM water, in PySCF, 5 runs (2 to 11 atoms): 7 to 140 s each on 4 vCPUs (AMD EPYC)."]}